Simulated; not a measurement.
{"step": "CCHCHCC* → CHCHC* + C2*", "face": "D0₂₃-ZrAl₃(110)", "about": "Part of a network of reactions for the thermal atomic layer deposition of ZrAl3 on itself. The slab was cut from the crystal at rev-vdW-DF2's lattice (a = 4.007, c = 17.296 Å), and is 8.6 Å thick, with its lowest 57% of atoms held and Al outermost. In rev-vdW-DF2 it had the lowest surface energy of 26 endings of 5 low-index faces that aren't polar, each in its smallest cell, at chemical potentials midway between those of the film's equilibria with its two neighbouring solids. In rev-vdW-DF2's tests of this slab with Cl, CO and an adatom, a finer k-mesh than the energies' moved an energy of adsorption by up to 0.03 eV (1.9%), a wider cell (where the site was the same) by 0.01 eV (0.7%), and more held layers by 0.05 eV (3.6%), where the percentages are of those energies' mean size. The film is taken to be this form of the crystal, though it may grow in another, or be amorphous.", "method": "Plane-wave PAW DFT in our DFT code. rev-vdW-DF2 made the structures and vibrations, from starts that learned potentials proposed, and r²SCAN+rVV10, optB88-vdW and RPBE are single points on those structures. optB88-vdW is close kin to rev-vdW-DF2, so their agreement shows little, and RPBE has no dispersion, so it binds large fragments too weakly. A star marks what is adsorbed. Each fragment is alone in its cell on a clean face, where a film that grows is crowded and rough. Energies are electronic, with no zero-point energy unless they say so. The slab is Al66Zr18, with its lowest 48 atoms held, in a cell of 1.47 nm² by 25 Å, with a dipole correction. Its k-mesh is 2×2 shifted for structures and 3×3 shifted for energies, which are extrapolated from a Gaussian smearing of 0.2 eV. Each energy had a search for lower electronic states. rev-vdW-DF2's also tested for a magnet, and the other methods have spin only where it found one. Wavenumbers are with the slab held still, so by the reduced mass the stretch of a bond to one of its atoms is too low, by up to about half where that atom is much the lighter. Reactants and products are each at their lowest found, and apart, from runs that aren't among those timed here. Atoms count as bonded within 1.22 times the sum of their covalent radii plus 0.1 Å, and hollows of different stacking aren't told apart.", "search": "The learned potential PET-MAD began 18 scans and 40 guesses with the bonds half made, and refined the lowest, which it also tried at 24 other places. Another learned potential climbed from 32 copies of the lowest tops. DFT tried 4 of the lowest paths, and a lower one may exist. Moves between sites and conformers are taken to be faster than the step. One calculator jumped between all these structures, which is the likely cause of any warning on its trajectory's energy.", "known_errors": ["Against 15 barriers of small molecules on Ru, Rh, Ir and NiAl, derived from measurements (three are those of functionals that match molecular beams, one of them RPBE), the mean absolute error was 0.41 eV (46% of the mean size) in rev-vdW-DF2, 0.50 (55%) in r²SCAN+rVV10, 0.35 (39%) in optB88-vdW and 0.16 (18%) in RPBE. On average rev-vdW-DF2 put the 7 from the gas 0.56 eV (77%) too low, the 5 splittings on the surface 0.29 eV (31%) too low and the 3 recombinations 0.28 eV (22%) too high. In rev-vdW-DF2, 29 differences between them of over 0.2 eV (0.87 on average) were 58% off, and 86% had the right sign. So rev-vdW-DF2 missed our pass mark (0.2 eV and 25%, with differences under 50% off and 85% right in sign). RPBE met it. Trends between faces are barely tested. No measured case had a halogen, a precursor or a large ligand, or was on Mo or a silicide.", "A random 162 steps were searched again on PET-MAD alone, about three times as hard and from another seed. In rev-vdW-DF2 its top was over 0.1 eV lower (about 14% of a typical barrier) in 24, and that much higher in 11. Only 10 of the lower ones were converged saddles that lead to the products, and those were at most 0.5 eV lower.", "As a test of the program alone, VASP made r²SCAN+rVV10 single points on the same structures for 1099 steps of smaller fragments without spin. Its barriers differed from our DFT code's by a mean 0.004 eV (0.6% of their mean size), and by at most 0.03."], "outcome": "The top is a saddle that was converged on DFT's forces, with a negative curvature along its mode. DFT relaxations from its two sides gave the structures before and after it. Those could stop at 0.05 eV/Å, so either may be a shelf and no true minimum.", "top_above_the_reactants_eV": {"rev-vdW-DF2": 1.45, "r²SCAN+rVV10": 1.63, "optB88-vdW": 1.5, "RPBE": 1.58, "range": "0.18 eV, 12% of their mean size (0.18 eV without RPBE)"}, "reaction_energy_eV": {"rev-vdW-DF2": 0.45, "r²SCAN+rVV10": 0.57, "optB88-vdW": 0.47, "RPBE": 0.48, "range": "0.12 eV, 24% of their mean size (0.12 eV without RPBE)", "signs": "agree"}, "rates": {"about": "By transition-state theory, at kT/h over the highest in free energy of the top and the two sides, with no tunnelling, diffusion or count of equivalent paths. Where two fragments meet, a constant is per site, and is to be multiplied by both coverages. The adsorbate's atoms vibrate harmonically on a rigid slab, with imaginary modes and those under 50 cm⁻¹ raised to that, which understates the entropy of what is loosely bound.", "°C": [200, 300, 400], "forward": {"rev-vdW-DF2_zero_point_change_to_the_top_eV": -0.08, "rev-vdW-DF2_prefactor_over_the_top_at_300_°C_per_s": "1.7e+12", "log10_rate_constant_per_s": {"rev-vdW-DF2": [-2.4, 0.2, 2.0], "r²SCAN+rVV10": [-4.2, -1.3, 0.7], "optB88-vdW": [-3.0, -0.3, 1.6], "RPBE": [-3.7, -0.9, 1.1], "range": [1.8, 1.5, 1.3], "range_without_RPBE": [1.8, 1.5, 1.3]}}, "backward": {"rev-vdW-DF2_zero_point_change_to_the_top_eV": 0.0, "rev-vdW-DF2_prefactor_over_the_top_at_300_°C_per_s": "3.8e+12", "log10_rate_constant_per_s": {"rev-vdW-DF2": [1.9, 3.8, 5.1], "r²SCAN+rVV10": [1.3, 3.3, 4.7], "optB88-vdW": [1.6, 3.5, 4.9], "RPBE": [0.9, 2.9, 4.4], "range": [1.0, 0.9, 0.7], "range_without_RPBE": [0.6, 0.5, 0.4]}}}, "in_rev-vdW-DF2": {"apart": {"CCHCHCC*": "C to 2 Al and 1 Zr; C to 1 Zr; C to 2 Al and 2 Zr", "CHCHC*": "C to 3 Al and 1 Zr; C to 1 Al; C to 2 Al", "C2*": "C to 1 Al and 1 Zr; C to 2 Al and 1 Zr"}, "along_the_path": {"before": {"eV_against_the_top_on_the_structures_mesh": -0.82, "parting_C2–C3_Å": 1.44, "bonded": "C to 2 Al and 1 Zr; C to 1 Al and 1 Zr; C to 1 Al (×2); C to 3 Al and 1 Zr"}, "top": {"eV_against_the_top_on_the_structures_mesh": 0.0, "parting_C2–C3_Å": 2.1, "bonded": "C to 2 Al and 1 Zr (×2); C to 1 Al (×2); C to 3 Al and 1 Zr"}, "after": {"eV_against_the_top_on_the_structures_mesh": -0.92, "parting_C2–C3_Å": 3.37, "bonded": "C to 2 Al and 1 Zr; C to 1 Al and 1 Zr; C to 2 Al; C to 1 Al; C to 3 Al and 1 Zr"}}, "at_the_top": {"bonds_to_the_slab_Å": {"C1–Al(s)": [1.95, 2.21], "C1–Zr(s)": [2.4], "C2–Al(s)": [2.17, 2.38], "C2–Zr(s)": [2.52], "C3–Al(s)": [2.0], "C5–Al(s)": [2.17], "C7–Al(s)": [2.04, 2.12, 2.13], "C7–Zr(s)": [2.24]}, "own_bonds_Å": {"C1–C2": 1.32, "C3–H4": 1.1, "C3–C5": 1.41, "C5–H6": 1.1, "C5–C7": 1.46}, "bader_charge_e": -4.85, "bader_charges_e": {"C1": -1.29, "C2": -0.78, "C3": -0.64, "H4": 0.03, "C5": -0.32, "H6": 0.02, "C7": -1.88}, "work_function_eV": {"clean": 4.21, "with_it": 4.12}, "d_band_centre_of_the_bonded_atoms_when_clean_eV": 1.24, "largest_move_of_a_slab_atom_Å": 0.4, "wavenumbers_cm-1": "391i 191 266 298 341 364 400 407 440 456 463 655 776 895 1014 1141 1239 1310 1455 2939 2979", "structure_Å": "C1 0.00 0.00 0.76; C2 1.31 0.20 0.83; C3 1.56 2.18 1.49; H4 1.21 2.13 2.54; C5 2.90 2.61 1.34; H6 3.52 2.76 2.23; C7 3.57 2.59 0.04; Zr(s) 0.63 -0.33 -1.54; Al(s) 0.09 2.12 0.14; Al(s) -1.85 0.08 0.15; Al(s) 3.05 -0.75 -0.06; Al(s) 2.38 4.34 0.14; Zr(s) 4.70 3.78 -1.49; Al(s) 2.63 1.67 -1.51; Al(s) 5.23 1.27 -0.19"}}, "run_times": ["a search for a fragment's poses with the learned potential PET-MAD (91 atoms): 625 s on 16 vCPUs (Intel Xeon).", "a search for a step's saddles with the learned potential PET-MAD (91 atoms): 1,188 s on 16 vCPUs (AMD EPYC).", "rev-vdW-DF2 search for a saddle and its ends in our DFT code, with the learned potential PET-MAD choosing the steps, 2 runs (91 atoms): 474 to 947 s each on 16 vCPUs (AMD EPYC).", "rev-vdW-DF2 relaxation of a slab in our DFT code (84 atoms): 34 s on 16 vCPUs (Intel Xeon).", "rev-vdW-DF2 single point on a slab in our DFT code, with a search for lower electronic states, 3 runs (84 to 91 atoms): 63 to 310 s each on 16 vCPUs (AMD EPYC, Intel Xeon).", "r²SCAN+rVV10 single point on a slab in our DFT code, with a search for lower electronic states, 2 runs (84 to 91 atoms): 99 to 208 s each on 16 vCPUs (AMD EPYC, Intel Xeon).", "optB88-vdW single point on a slab in our DFT code, with a search for lower electronic states, 2 runs (84 to 91 atoms): 40 to 56 s each on 16 vCPUs (AMD EPYC).", "RPBE single point on a slab in our DFT code, with a search for lower electronic states, 2 runs (84 to 91 atoms): 31 to 36 s each on 16 vCPUs (AMD EPYC).", "searches for saddles and their ends with a learned potential, and not DFT (91 atoms): 25 s on one shared H100.", "rev-vdW-DF2 force constants of an adsorbate by finite differences in our DFT code, 2 runs (91 atoms): 200 to 352 s each on 16 vCPUs (AMD EPYC, Intel Xeon)."]}